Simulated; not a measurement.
{"property": "XPS core-level shifts at a defect", "host": "rhombohedral LaAlO₃", "formula": "LaAlO3", "space_group": "R-3c", "defect": "Si on a site of Al next to an interstitial H", "symbol": "Si_Al–H_i(0)", "charge": 0, "series": ["Core-level shifts of Si in rhombohedral LaAlO₃", "Core-level shifts of the host's atoms around a guest on a site of Al next to an interstitial H in rhombohedral LaAlO₃"], "method": "Every value is calculated by DFT, and not measured, in the plane-wave PAW program VASP 6.6.1. The cell has 160 sites, on a lattice from r²SCAN in our DFT code, with one mean-value k-point, a cutoff of 410 eV and the PAW files Al_GW, H, La, O and Si_GW. The start is the lowest state of this charge in an earlier search of many sites, shapes and spins, in r²SCAN and HSE06. Its relaxation is in the meta-GGA r²SCAN, as a closed shell. That state's bonds, charges and core levels are used to choose at most three atoms, within 5.5 Å of the defect. On that structure, r²SCAN, the screened hybrid HSE06 and the GGA PBEsol give each one's binding energy as the difference of two total energies (ΔSCF), without and with a whole core hole. Its electron leaves the cell, the valence electrons relax, and the atoms and the other core electrons are held. The hole has no spin, and there is no spin–orbit coupling. Such an energy holds a constant of the PAW file, so only its shift is given, from a reference in the same supercell. Our own code aligns each cell with the perfect one by its far atoms' core levels, and takes out the potential of a charged defect's images, as Kumagai and Oba's point charges (Phys. Rev. B 89, 195205) in the crystal's calculated static permittivity. Bader charges are from critic2, with the smooth valence density summed in the whole density's basins, so they can differ from all-electron ones. The warm-ups start from neutral atoms' density, which in a charged cell draws a harmless warning from VASP's mixer (BRMIX).", "definitions": "A positive shift is to a higher binding energy. It's that between two peaks of one sample, with one Fermi level, in the limit of few defects. A defect that moves the Fermi level also moves all the peaks together, which isn't counted. A charged defect's own potential is counted, with no screening by free carriers or by a nearby defect of the other sign. The initial-state part is from the Kohn–Sham core level in the ground state, and the screening part is the rest, which is negative where the electrons screen the hole better than at the reference. The final state is the one that an SCF with a closed shell reached, and there are no satellites, widths or intensities. Few atoms lie beside a dilute defect, so a shift doesn't show that its peak could be seen. A small v is a vacancy.", "lab_check": "This method missed its lab check, whose mark was a mean miss of 25%. On 36 shifts of a host's atom with one or two known bonds changed, r²SCAN's mean miss was 0.63 eV, or 56% of the measured shifts' mean size (59% in HSE06 and 52% in PBEsol). Of the 34 that were measured at 0.3 eV or more, it gave 33 the right sign and 1 almost no shift, but it gave the smaller shift of Si–H in silicon the wrong sign. All are lines of O, C, Si, Ge or As, so no metal's line was checked, and none was measured at a lone defect in a bulk crystal. They are of the same bond at a surface, at an interface or in a film, where its strain, screening and charge differ. Our shift was too large in 13 of the 14 where our defect was charged (mostly O–H), and too small in 15 of the 22 where it was neutral. On 6 shifts between two forms of a guest, mostly in heavily doped or implanted samples, r²SCAN's mean miss was 2.55 eV (89%), with every sign right. Most of that miss is from two shifts in SiO₂ between forms of opposite charge, which it made about 2.5 times too large.", "known_error": "In our tests in r²SCAN, a cell about twice as large moved 35 shifts at 16 charged defects by a mean 0.02 eV (1.5% of their mean size) and at most 0.08, and 12 shifts at 6 neutral ones by a mean 0.04 eV (6%) and at most 0.15, at a deep defect in silicon. A cutoff of 600 eV with harder PAW files for the light elements moved 20 shifts by a mean 0.01 eV (0.7%). Like atoms' core levels in the perfect cells differ by up to 0.04 eV, and mostly by under 0.01, so a shift of under 0.1 eV means little. Searching 61 defects again, with three times the random moves, found a lower state at 7 of their 183 stable charges (4%).", "notes": ["H has no core level.", "In our tests on a few gas molecules, the frozen core of this PAW file for Si made Si 2p shifts about 10% larger than all-electron ΔSCF's in PySCF with bonds to F or Cl, and about 20% with bonds to O.", "In our tests on a few gas molecules, the frozen core of this PAW file for Al put two Al 2p shifts a mean 0.15 eV (12%) off all-electron ΔSCF's in PySCF."], "lines": [{"line": "Si 2p", "atom": "Si1", "which": "the defect's own Si", "neighbours_in_r²SCAN": "6 O at 1.72 to 1.84 Å", "Bader_charge_in_r²SCAN_e": 3.22, "against": "the line of Si_Al(+1) in the same crystal", "shift_eV": {"r²SCAN": -0.36, "HSE06": -0.38, "PBEsol": -0.33}, "agreement_between_methods": "The three methods agree on the sign. They span 0.05 eV, or 14% of their mean size.", "parts_in_r²SCAN_eV": {"initial_state": -0.36, "screening": 0.0}, "alignment_and_images_included_in_r²SCAN_eV": -0.1, "reference_sites_in_r²SCAN": [{"neighbours": "6 O at 1.81 Å", "Bader_charge_e": 3.22}]}, {"line": "O 1s", "atom": "O3", "which": "the O whose bonds the defect changes most, or one of several such, which is on or near a site of its own, 1.7 Å from the nearest part of the defect", "neighbours_in_r²SCAN": "1 Si at 1.72 Å and 4 La at 2.33 to 3.14 Å", "Bader_charge_in_r²SCAN_e": -1.5, "against": "the line of O in the perfect crystal", "shift_eV": {"r²SCAN": -0.39, "HSE06": -0.44, "PBEsol": -0.34}, "agreement_between_methods": "The three methods agree on the sign. They span 0.10 eV, or 26% of their mean size.", "parts_in_r²SCAN_eV": {"initial_state": -0.28, "screening": -0.11}, "alignment_and_images_included_in_r²SCAN_eV": 0.02, "reference_sites_in_r²SCAN": [{"neighbours": "2 Al at 1.90 Å and 4 La at 2.52 to 2.85 Å", "Bader_charge_e": -1.55}]}, {"line": "Al 2p", "atom": "Al5", "which": "the Al whose bonds the defect changes most, or one of several such, which is on or near a site of its own, 1.8 Å from the nearest part of the defect", "neighbours_in_r²SCAN": "1 H at 1.82 Å and 6 O at 1.86 to 2.34 Å", "Bader_charge_in_r²SCAN_e": 2.51, "against": "the line of Al in the perfect crystal", "shift_eV": {"r²SCAN": 0.13, "HSE06": 0.13, "PBEsol": 0.12}, "agreement_between_methods": "The three methods agree on the sign. They span 0.01 eV, or 8% of their mean size.", "parts_in_r²SCAN_eV": {"initial_state": 0.25, "screening": -0.12}, "alignment_and_images_included_in_r²SCAN_eV": 0.02, "reference_sites_in_r²SCAN": [{"neighbours": "6 O at 1.90 Å", "Bader_charge_e": 2.52}]}], "structure_in_r²SCAN": {"shape": "One Si lies on a 6-fold site of Al, with 6 O at 1.72 to 1.84 Å. One H lies between the sites, with 1 Al at 1.82 Å, 2 O at 1.98 to 1.99 Å and 2 La at 2.09 Å. Those two atoms are 2.94 Å apart.", "largest_force_eV_per_Å": 0.03, "triplet_above_the_closed_shell_at_this_structure_and_k_point_eV": 3.48, "nearest_and_most_shifted_atoms": {"columns": "atom, x, y and z (Å from the defect's middle), Bader charge (e), and initial-state shift (eV; Al 2p, La 3d, O 1s and Si 2p) from its own site in the perfect crystal, or for one of the defect's own atoms from its reference", "rows": ["Si1 0.488 -1.343 -0.337 +3.22 -0.36", "H2 -0.488 1.344 0.337 -0.57 –", "O3 0.644 -0.177 0.919 -1.50 -0.28", "O4 0.518 -2.685 -1.518 -1.57 +0.35", "Al5 0.372 1.959 1.821 +2.51 +0.25", "O6 -0.759 -2.239 0.658 -1.56 +0.29", "O7 1.870 -2.191 0.515 -1.55 +0.11", "O8 1.670 -0.404 -1.386 -1.56 +0.29", "O9 -0.886 -0.561 -1.275 -1.56 +0.34", "O10 -0.911 3.184 0.953 -1.50 -0.42", "La11 0.440 1.872 -1.457 +2.08 -0.46", "La12 -2.249 0.301 0.756 +2.08 -0.46", "O13 -2.092 1.915 -1.454 -1.55 +0.03", "O14 1.780 2.459 0.706 -1.56 +0.12", "O15 -1.001 1.244 2.864 -1.56 +0.12", "Al16 -2.265 3.481 -0.312 +2.52 -0.04", "La17 0.441 -1.248 2.982 +2.14 -0.40", "La18 0.453 5.032 0.757 +2.13 -0.43"]}, "references": {"Si_Al(+1)": "One Si lies on a 6-fold site of Al, with 6 O at 1.81 Å."}, "primitive_cell_Å": ["-2.6844 1.5498 4.3704", "-2.6844 -1.5498 -4.3704", "0.0000 -3.0997 4.3704"], "supercell_matrix": [[-1, 1, -1], [-1, 1, 3], [3, 1, -1]], "nearest_image_Å": 13.1}, "run_times": ["r²SCAN relaxation in VASP, with core levels and a triplet's single point, 2 runs (160 to 161 atoms): 1,510 to 1,784 s each on 16 vCPUs (AMD EPYC, Intel Xeon).", "r²SCAN relaxation of the perfect cell in VASP, with core levels (160 atoms): 335 s on 16 vCPUs (Intel Xeon).", "r²SCAN single point in VASP, and its Bader charges in critic2, 3 runs (160 to 161 atoms): 338 to 722 s each on 16 vCPUs (AMD EPYC, Intel Xeon).", "r²SCAN single points without a core hole and with each, in VASP, from a semilocal warm-up, 4 runs (160 to 161 atoms): 584 to 1,823 s each on 16 vCPUs (AMD EPYC, Intel Xeon).", "HSE06 single point without a core hole, in VASP, from a semilocal warm-up, 3 runs (160 to 161 atoms): 1,939 to 2,598 s each on 16 vCPUs (AMD EPYC, Intel Xeon).", "HSE06 single point with a core hole, in VASP, from a semilocal warm-up, 6 runs (160 to 161 atoms): 1,308 to 2,600 s each on 16 vCPUs (AMD EPYC, Intel Xeon).", "PBEsol single points without a core hole and with each, in VASP, from a semilocal warm-up, 4 runs (160 to 161 atoms): 439 to 1,201 s each on 16 vCPUs (AMD EPYC, Intel Xeon).", "PBEsol single point without a core hole, in VASP, from a semilocal warm-up (160 atoms): 353 s on 16 vCPUs (AMD EPYC)."]}